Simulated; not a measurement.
{"film": "amorphous InGaZnO₄ (cooled at 3 K/ps)", "defect": "an oxygen vacancy", "method": "Plane-wave PAW DFT in VASP 6.6.1, with the potentials In_d, Ga_d_GW, Zn, O and H, at 450 eV, in a periodic amorphous cell of about 72 metal atoms, made self-consistent at the one k-point (¼, ¼, ¼). Each run begins with a rough one in PBEsol, which in a charged cell gives a BRMIX warning, as it starts from neutral atoms. Every run is a single point at a structure that r²SCAN relaxed in our DFT code, in a cell that a learned potential had quenched. A defect's structure is a minimum from a search about one site. It needn't be the lowest there, nor its charge the stable one. The cell has one defect for about 100 O, and a uniform background cancels any charge. Its O are matched to the perfect film's by the least movement, which also names any vacant site, and a distance from the defect is from the nearest of that site and its H. The O K edge is the absorption of X-rays by one O's 1s electron, in the dipole approximation, as the mean of three polarisations. The cell is made self-consistent, without spin, with a whole 1s electron or half of one taken from that O and from the cell, in the meta-GGA r²SCAN or LAK. With that density held, the empty levels are found at four special k-points. A line's energy is its level, plus the cost in total energy of the whole hole in the same functional, plus one constant for each method, which puts crystalline ZnO's highest peak at 537.6 eV, the median of seven published spectra, which span 1.1 eV. Lines are Gaussians, 1 eV wide at half height, and there are no vibrations or excitations of a second electron. Everything is for 528 to 548 eV. The edge is where the cross-section first reaches 0.25 Mb, the mean energy is weighted by it, and a peak is a maximum that stands out by 3% of the highest. An initial-state shift is the depth of r²SCAN's 1s level with no hole, less the mean in the perfect cell. For that, the levels of the half of the atoms that lie furthest from the defect are aligned with the perfect cell's. The O is the hydroxyl's, or at a vacancy the one within 4 Å whose level the vacancy changes most, up or down. It's compared with the O at the same site of the perfect film. A film's spectrum would be the mean over all its O. The initial-state shifts aren't corrected for the charged defect's periodic images or background. In, Ga and Zn count as bonded to O within 2.65, 2.35 and 2.5 Å, and to H within 2.45, 2.2 and 2.25, and H to O within 1.3.", "film's_making": "The film is modelled by 8 cubic, periodic and stoichiometric cells of 168 atoms, with no surface and no hydrogen of their own. A learned potential cooled each from a melt, at 3 K/ps from 1,900 to 700 K, at no pressure. r²SCAN relaxed the cells to zero pressure, though a cube keeps a shear stress of about 1 GPa, and aged them: it put a vacancy (neutral, and +2) or a proton at each O, or a hydride beside each metal atom, relaxed, undid that and relaxed again, and kept any form that was over 0.04 eV lower with no O–O or metal–metal bond. A wider search can still find lower ones. A sputtered or ALD film isn't made so, and its structure may differ.", "known_errors": "At three sites in r²SCAN with a whole hole, a 3×3×3 mesh in place of the four k-points changed the cross-section by 1% on average, and moved the edge and peaks by at most 0.1 eV, though a faint peak can come or go. No larger cell was tried, and no second code has repeated a spectrum.", "lab_check": "Six measured peaks of crystalline β-Ga₂O₃, In₂O₃ and Mg(OH)₂ were compared with our nearest ones. On the scale that we had fixed beforehand, from the highest peaks of ZnO and MgO, r²SCAN's with a whole hole were 1.0 eV off on average, or 30% of the peaks' spacing, which misses our bar of 15%. That matched different peaks of MgO, so after seeing the spectra we set the scale here on ZnO alone. On it the miss is 0.5 eV (15%) with a whole hole in either functional, which is no fresh test. Half a hole does as well on the oxides, but gives no separate first peak in the hydroxide. The heights weren't checked, and we found no measured spectrum of a film like these or of a defect.", "series": "O K edges: oxygen vacancies in amorphous InGaZnO₄ (cooled at 3 K/ps)", "cell": {"name": "cell 7, site 105", "atoms_with_no_defect": "In24 Ga24 Zn24 O96", "side_Å": 12.9, "film's_density_g/cm³": 5.88}, "charge": "+2", "metals_about_the_vacant_site_in_the_perfect_film": "InGaZn", "atoms_within_4_Å_of_the_defect_or_described_below,_by_their_numbers_in_this_cell,_xyz_in_Å": "the vacant site: 0.00 0.00 0.00; Zn 60: 0.51 -1.34 1.63; Ga 41: 1.72 -0.38 -1.75; O 76: -0.07 0.15 2.62; O 107: -2.09 1.60 0.15; In 1: -0.85 1.97 1.67; O 78: 0.93 2.58 0.58; O 155: 0.53 -2.80 0.40; O 130: 1.15 1.19 -2.36; O 91: 2.95 -0.51 -0.52; O 126: -2.19 -1.73 -1.23; O 77: 0.83 -1.71 -2.48; Ga 32: 1.35 2.62 -1.20; In 22: -3.33 0.04 -0.75; O 106: 2.54 -1.44 1.94; Zn 55: 3.33 0.44 1.15; In 2: -0.35 -3.23 -1.51; O 72: -1.61 -2.29 2.49", "about_this_form": ["A wider search in r²SCAN has since found a lower form at this site and charge."], "O": "atom 91", "is": "the most changed O within 4 Å", "neighbours_(and_how_many_O_each_metal_has)": "Ga at 1.74 Å (3 O), Zn at 1.95 Å (4 O), Zn at 2.00 Å (4 O)", "from_the_defect_Å": 3.03, "in_the_perfect_film": "Ga at 1.82 Å (4 O), Zn at 1.90 Å (4 O), Zn at 1.94 Å (4 O)", "moved_from_there_Å": 0.13, "initial-state_shift_in_r²SCAN_eV": 0.42, "of_which_the_change_from_the_perfect_film_eV": 0.86, "absorption_in_the_perfect_film": {"cross-section_in_Mb_at_every_0.5_eV_from_528_eV": {"r²SCAN, whole hole": "0.00 0.00 0.00 0.00 0.00 0.01 0.03 0.08 0.14 0.26 0.48 0.82 1.13 1.09 0.93 0.88 0.87 0.86 0.85 0.75 0.61 0.56 0.55 0.53 0.51 0.47 0.45 0.46 0.50 0.55 0.49 0.42 0.43 0.43 0.39 0.36 0.36 0.39 0.42 0.42 0.42", "r²SCAN, half a hole": "0.00 0.00 0.00 0.00 0.01 0.03 0.06 0.10 0.16 0.24 0.39 0.68 0.95 0.99 0.90 0.87 0.93 1.01 1.09 0.97 0.83 0.78 0.72 0.69 0.65 0.59 0.56 0.55 0.62 0.64 0.55 0.53 0.53 0.50 0.47 0.45 0.45 0.47 0.47 0.48 0.48", "LAK, whole hole": "0.00 0.00 0.00 0.00 0.00 0.01 0.04 0.09 0.16 0.31 0.56 0.89 1.08 1.00 0.90 0.87 0.87 0.86 0.79 0.67 0.57 0.54 0.52 0.49 0.47 0.43 0.42 0.45 0.48 0.52 0.47 0.41 0.42 0.41 0.37 0.35 0.36 0.39 0.42 0.42 0.41"}, "peaks_in_eV_(and_Mb)": {"r²SCAN, whole hole": "534.2 (1.16), 542.5 (0.55)", "r²SCAN, half a hole": "534.3 (1.01), 537.0 (1.09), 542.3 (0.65)", "LAK, whole hole": "534.0 (1.08), 542.5 (0.52)"}, "edge_eV": {"r²SCAN, whole hole": 532.48, "r²SCAN, half a hole": 532.53, "LAK, whole hole": 532.33}, "mean_energy_eV": {"r²SCAN, whole hole": 538.87, "r²SCAN, half a hole": 539.22, "LAK, whole hole": 538.8}}, "absorption_with_the_defect": {"cross-section_in_Mb_at_every_0.5_eV_from_528_eV": {"r²SCAN, whole hole": "0.00 0.00 0.00 0.00 0.00 0.04 0.19 0.34 0.44 0.67 0.83 0.68 0.60 0.75 0.81 0.71 0.66 0.74 0.83 0.79 0.68 0.57 0.52 0.47 0.44 0.44 0.43 0.44 0.47 0.50 0.55 0.55 0.45 0.41 0.42 0.39 0.39 0.41 0.40 0.39 0.38", "r²SCAN, half a hole": "0.00 0.00 0.00 0.00 0.01 0.04 0.11 0.24 0.43 0.69 0.87 0.71 0.64 0.81 0.86 0.76 0.73 0.81 0.94 1.00 0.88 0.76 0.67 0.60 0.57 0.54 0.52 0.53 0.54 0.57 0.66 0.62 0.53 0.51 0.48 0.48 0.49 0.47 0.45 0.43 0.44", "LAK, whole hole": "0.00 0.00 0.00 0.00 0.01 0.09 0.28 0.37 0.53 0.76 0.69 0.55 0.59 0.73 0.76 0.71 0.70 0.78 0.81 0.71 0.60 0.52 0.49 0.44 0.41 0.41 0.41 0.42 0.46 0.49 0.54 0.53 0.44 0.41 0.41 0.39 0.39 0.40 0.40 0.38 0.38"}, "peaks_in_eV_(and_Mb)": {"r²SCAN, whole hole": "533.0 (0.83), 534.9 (0.82), 537.1 (0.84), 543.2 (0.56)", "r²SCAN, half a hole": "533.0 (0.87), 534.8 (0.86), 537.4 (1.00), 543.1 (0.66)", "LAK, whole hole": "532.6 (0.77), 534.8 (0.77), 536.8 (0.82), 543.2 (0.55)"}, "edge_eV": {"r²SCAN, whole hole": 531.15, "r²SCAN, half a hole": 531.54, "LAK, whole hole": 530.9}, "mean_energy_eV": {"r²SCAN, whole hole": 538.7, "r²SCAN, half a hole": 538.97, "LAK, whole hole": 538.62}}, "change_from_the_perfect_film_eV": {"edge": {"r²SCAN, whole hole": -1.33, "r²SCAN, half a hole": -0.99, "LAK, whole hole": -1.43}, "mean energy": {"r²SCAN, whole hole": -0.16, "r²SCAN, half a hole": -0.24, "LAK, whole hole": -0.18}}, "run_times": ["r²SCAN ground state, with core levels and field gradients, in VASP, 2 runs (167 to 168 atoms): 665 to 1,044 s each on 16 vCPUs (AMD EPYC, Intel Xeon).", "r²SCAN single point with a core hole, and its absorption at that density, in VASP, 2 runs (167 to 168 atoms): 2,623 to 3,225 s each on 16 vCPUs (AMD EPYC).", "r²SCAN single point with half a core hole, and its absorption at that density, in VASP, 2 runs (167 to 168 atoms): 2,268 to 2,311 s each on 16 vCPUs (AMD EPYC, Intel Xeon).", "LAK single point with a core hole, and its absorption at that density, in VASP, 2 runs (167 to 168 atoms): 2,106 to 2,562 s each on 16 vCPUs (AMD EPYC).", "LAK ground state, with core levels and field gradients, in VASP, 2 runs (167 to 168 atoms): 574 to 1,050 s each on 16 vCPUs (AMD EPYC, Intel Xeon)."]}